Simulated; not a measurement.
{"formula": "CuWO4", "space_group": "P2/c", "property": "core-level shift in X-ray photoemission", "of": {"line": "O 1s", "reference": "IrO₂, in space group 136"}, "method": {"name": "r²SCAN without spin–orbit coupling, with a core electron taken out of one atom in a supercell of 96 atoms, and the valence electrons relaxed (ΔSCF). Our own script subtracts the reference crystal's result", "program": "VASP 6.6.1, with our DFT code and pydefect 0.10.1 for a charged supercell's images", "known_error": "Our only tests on magnets were ten lines of Fe, Co, Ni, NiO, Co₃Sn₂S₂, CuBi₂O₄ and VN (to which r²SCAN gives moments), of which divalent Cu's lay 1.5 eV below the measured one, and the others from 0.7 below to 0.4 above, while in ionic oxides without moments most lines were about 1 eV too high."}, "notes": ["The spins were started in the crystal's antiferromagnetic order. The reference, IrO₂, is calculated with no moments allowed, so any shift includes what the moments themselves do.", "The hole leaves the supercell charged. The screening part includes a correction of +0.33 eV for its periodic images, with the electrons' permittivity of 5.5 to 6.5 that our DFT code gives in PBEsol+U.", "Counted from the valence band's top, as the known error's measurements of such crystals are too, a shift tells as much of that top as of the atom's charge. Counted from the Fermi level, as most spectra are, the line would lie higher by up to that top's real distance from the conduction band. The top is r²SCAN's, whose error differs between kinds of state, so a small shift between two crystals with unlike tops may be the functional's.", "The sites of O are numbered as the structure lists them, and a value without a site is the mean over its atoms.", "A positive shift is a higher binding energy than the reference's. The initial-state part is from the level's depth in the ground state, and the screening part is positive where the hole is screened less well than in the reference. Satellites, vibrations and surfaces are left out.", "The level's depth is from the crystal's own cell, and the screening part from two runs of the supercell with the same settings, with the hole and without. There the hole's atom is a species of its own, and the others may have softer PAW files.", "The reference was calculated at its measured structure.", "The remaining notes are on the crystal's structure and ground state.", "r²SCAN can choose the wrong magnetic order, or give one to a crystal that really has none."], "caution": "The crystal's structure or ground state is in some doubt; see the notes after the results.", "structure": {"cell": {"a": 4.684, "b": 5.508, "c": 5.075, "beta": 95.3}, "sites": [["Cu", "2e", 0, 0.1641, 0.25], ["W", "2f", 0.5, 0.6853, 0.25], ["O", "4g", 0.2495, 0.1089, 0.8691], ["O", "4g", 0.2804, 0.3924, 0.4205]], "relaxed_in": "r²SCAN", "starting_structure": "a calculated one from the Materials Project"}, "values": {"binding_energy_from_the_valence_band_top_eV": 528.95, "binding_energy_shift_eV": -1.05, "initial_state_part_eV": -2.08, "screening_part_eV": 1.03, "binding_energy_from_the_valence_band_top_by_site_eV": {"O1": 528.99, "O2": 528.91}, "binding_energy_shift_by_site_eV": {"O1": -1.01, "O2": -1.09}, "initial_state_part_by_site_eV": {"O1": -1.98, "O2": -2.17}, "screening_part_by_site_eV": {"O1": 0.97, "O2": 1.09}, "counted_from": "the valence band's top", "reference_counted_from": "the Fermi level"}, "ground_state": {"method": "r²SCAN", "program": "our DFT code", "energy_above_hull_meV_per_atom": 16, "magnetic_order": "antiferromagnetic"}, "notes_on_the_results": {"notes": ["The remaining notes are on the crystal's structure and ground state.", "Another structure of this formula, a measured one (COD 2101692) in space group P-1, lies 11 meV per atom below the crystal.", "Without a U, the gap in r²SCAN of a compound with moments on an open d shell can be several times too narrow."]}, "run_times": {"this_property": ["Our DFT code, PBEsol+U DFPT permittivity and Born charges with their ground state (24 atoms, 128 k-points, further k-points of its own for the field's response, spin-polarised): 83 s on 16 vCPUs (AMD EPYC).", "pydefect, image-charge correction: 2 s on 4 vCPUs (AMD EPYC).", "Its runs, timed or not, include those on its reference."]}}